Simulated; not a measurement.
{"material": "amorphous C₅₄H₃₇Si₉ at 2.378 g/cm³", "nominal_atomic_percent": {"C": 54.0, "H": 37.0, "Si": 9.0}, "how_its_cells_were_made": "Learned potentials (NEPs) cooled 6 melts of about 135 atoms (starting temperature 4000 K) at 8.8 to 140 K/ps, at the stated density. Of several coolings of each, the amorphous one of lowest energy was annealed by the learned potential PET-MAD. The amorphous ones were 6 from NEP89. VASP, in r²SCAN+rVV10 without spin, then relaxed each glass's atoms at 0 K. Springs hindered gas molecules from forming while it was hot. The density is an input. So fast a quench leaves far more dangling bonds than a real film has, and the composition may really crystallise or unmix.", "cell": "Number 5 of 6. One cell's values scatter about the glass's.", "atoms_in_the_cell": {"C": 73, "H": 50, "Si": 12}, "structure": {"method": "A learned potential's quench, last relaxed in r²SCAN+rVV10 by our DFT code.", "cubic_cell_side_angstrom": 9.593, "positions_angstrom": {"C": [[0.8, 5.77, 0.37], [1.65, 5.26, 5.45], [4.99, 7.13, 6.7], [1.66, 0.44, 8.11], [1.35, 1.69, 8.82], [4.1, 7.32, 1.17], [0.13, 3.28, 0.57], [2.8, 9.56, 2.93], [8.56, 1.68, 8.26], [0.49, 5.66, 6.5], [8.46, 5.15, 1.62], [7.11, 0.0, 0.85], [3.78, 2.74, 1.93], [1.55, 8.12, 0.27], [1.86, 6.76, 0.21], [4.61, 6.55, 2.34], [5.09, 3.94, 6.91], [7.84, 2.9, 7.56], [7.74, 2.95, 2.17], [3.52, 9.17, 8.49], [2.55, 2.96, 1.06], [2.7, 1.96, 5.42], [4.82, 8.95, 8.97], [3.8, 5.51, 9.06], [5.28, 9.52, 3.8], [8.15, 7.89, 2.47], [3.03, 0.46, 7.44], [6.79, 7.52, 2.13], [1.04, 4.23, 4.6], [9.3, 6.2, 1.17], [4.88, 8.11, 5.61], [7.71, 6.84, 8.41], [8.64, 6.15, 4.42], [8.41, 8.17, 8.1], [5.85, 4.57, 8.08], [5.79, 0.13, 8.15], [5.06, 4.84, 9.33], [5.94, 4.1, 5.65], [9.36, 6.7, 5.63], [3.67, 4.39, 6.74], [6.9, 3.57, 8.53], [5.89, 8.76, 4.94], [3.26, 6.47, 0.23], [0.78, 4.46, 9.49], [3.86, 9.14, 3.83], [0.4, 8.6, 1.03], [7.28, 2.09, 6.34], [5.11, 8.2, 0.49], [6.24, 5.71, 3.86], [3.14, 5.01, 5.5], [5.9, 6.57, 2.75], [9.49, 3.48, 5.11], [4.83, 1.83, 1.41], [1.56, 3.8, 3.46], [6.35, 8.35, 1.13], [3.61, 8.46, 4.99], [3.48, 1.11, 6.36], [7.32, 5.7, 4.65], [2.27, 9.0, 9.06], [3.52, 6.01, 3.19], [9.13, 7.53, 1.53], [3.05, 5.18, 7.86], [0.98, 2.57, 2.95], [2.57, 2.48, 9.21], [3.9, 5.22, 4.42], [8.6, 3.83, 1.38], [7.27, 8.76, 5.15], [2.25, 8.18, 5.47], [6.47, 2.75, 5.26], [0.09, 2.12, 9.1], [7.12, 5.05, 5.92], [5.27, 4.7, 4.37], [1.21, 2.46, 1.53]], "H": [[3.3, 2.8, 5.07], [5.66, 9.41, 7.12], [5.6, 2.13, 5.04], [5.6, 1.75, 2.15], [4.24, 3.72, 2.1], [5.44, 1.17, 8.16], [5.27, 2.24, 0.5], [6.41, 0.82, 0.87], [6.97, 2.86, 4.3], [3.49, 2.0, 8.91], [0.72, 9.2, 1.9], [6.36, 2.76, 9.02], [0.83, 0.01, 7.56], [6.79, 3.44, 2.42], [2.5, 4.11, 3.09], [8.62, 6.88, 3.62], [3.19, 3.41, 6.76], [2.22, 7.91, 6.53], [8.46, 6.06, 8.48], [3.07, 6.94, 3.54], [3.36, 8.01, 1.57], [1.11, 1.42, 1.27], [7.5, 4.03, 9.31], [8.36, 1.17, 3.95], [0.8, 6.12, 7.42], [5.66, 5.37, 0.47], [2.62, 6.1, 7.5], [9.43, 9.34, 0.47], [9.19, 5.35, 3.92], [4.52, 0.99, 6.1], [2.12, 8.73, 2.77], [5.36, 1.0, 3.95], [4.47, 0.84, 1.16], [7.24, 6.85, 9.39], [3.52, 2.4, 2.94], [3.11, 0.32, 1.95], [2.76, 5.58, 2.54], [9.43, 8.12, 8.46], [4.34, 6.34, 6.37], [4.81, 3.89, 0.21], [6.64, 1.33, 6.75], [5.03, 2.86, 7.13], [7.63, 5.39, 2.25], [1.08, 7.05, 3.2], [7.88, 0.19, 1.57], [7.55, 2.0, 1.7], [4.52, 7.47, 7.61], [5.78, 9.33, 2.86], [5.23, 3.87, 3.64], [2.45, 4.05, 1.05]], "Si": [[1.31, 6.87, 4.64], [1.88, 1.25, 3.91], [1.12, 2.58, 6.28], [8.71, 4.29, 6.54], [8.87, 2.57, 3.62], [8.93, 1.16, 6.44], [6.46, 6.14, 7.26], [0.74, 9.35, 5.1], [8.44, 9.0, 3.82], [1.82, 3.86, 8.18], [8.51, 8.19, 6.28], [7.56, 0.13, 8.7]]}}, "density": {"method": "It's an input.", "g_per_cm3": 2.38}, "pressure": {"method": "The static pressure at that density, in r²SCAN+rVV10 by our DFT code.", "known_error": "It was within 1.5 GPa of VASP's in 19 films. It depends on the quench, and isn't a prediction of a deposited film's stress.", "caution": "Some of these results are doubtful; see the notes after them.", "gpa": 18.1, "notes_on_the_results": {"caution": ["At this density the quenched network is strongly compressed, so the values below aren't those of a film that is free of stress."]}}, "thermal_conductivity": {"method": "Calculated by the harmonic theory of Allen and Feldman, in r²SCAN+rVV10 without spin, by our plane-wave PAW DFT code. That relaxed the cell's atoms again at its volume, to 0.003 eV/Å, and found its force constants by perturbation theory, at 500 eV and the k-point (¼, ¼, ¼). They were interpolated to 4×4×4 wavevectors, with the long-ranged forces of the Born charges. A mode's diffusivity sums its couplings to the others by the heat flux, and we gave that sum's delta function a Gaussian's standard deviation of 2.4 meV, which is four spacings of the lower half of the modes. The modes have Bose–Einstein statistics, and the structure is frozen at every temperature. Anharmonicity, the long free paths of sound waves, any electrons' heat and a film's interfaces are left out.", "known_error": "It failed its check, and can read far too low. For 17 films of silicon nitride, silicon and carbon at room temperature, it gave a median 0.7 of the measured value, and 0.4 to 1.0 for eight in ten. It told them apart no better than one constant does. Hydrogenated silicon came out at a third of the measured value, and a bulk diamond-like carbon at under a tenth. Three carbon films read 0.8 to 1.5 at room temperature, and 0.4 to 0.9 at 100 K.", "cautions": ["Some of these results are doubtful; see the notes after them."], "at_300_k_w_per_m_k": 1.15, "along_x_y_and_z_at_300_k_w_per_m_k": [1.35, 1.04, 1.05], "by_temperature_w_per_m_k": {"100 K": 0.413, "150 K": 0.662, "200 K": 0.862, "250 K": 1.02, "300 K": 1.15, "400 K": 1.32, "500 K": 1.44, "600 K": 1.52}, "notes_on_the_results": {"cautions": ["In this cell, halving or doubling the Gaussian changes the value at 100 K by 17%."]}}, "dielectric_response": {"method": "Perturbation theory in r²SCAN+rVV10 by our DFT code, on a shifted 2×2×2 mesh, with the ions' part from the harmonic modes at Γ. One soft mode can dominate that part in a cell.", "known_error": "These weren't checked against measurements, and defect levels in a quenched cell's gap can inflate them. In 16 cells the electronic constant was a median 7% above that of a method in VASP, and the static one 11%. In this cell, the program warned that the k-points may be too few for this response.", "electronic_dielectric_constant": 9.35, "static_dielectric_constant": 11.3, "mean_born_charges_e": {"C": -0.37, "H": 0.01, "Si": 2.2}}, "run_times": ["r²SCAN+rVV10 relaxation, perturbation theory with a field and Allen–Feldman sums in our DFT code (135 atoms): 599 s on 16 vCPUs (AMD EPYC)."]}